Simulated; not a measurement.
{"formula": "As4Te3", "space_group": "R-3m", "property": "relaxed structure and formation energy", "method": {"name": "r²SCAN+rVV10", "program": "dft", "known_error": "On layered crystals in our tests, it missed measured formation enthalpies by 0.08 eV per atom and volumes by 1.9% on average. Its competing phases and elements may have used any of our builds. Put on one zero, their energies agreed within 0.13 meV per atom in nine of ten, but about one magnetic run in fifty ended in another state."}, "notes": ["The values with spin–orbit coupling rest on a further run, with no atom moved. All the others leave it out.", "The hull is built from a list of measured and predicted phases of these elements, in the same method. Most of those were relaxed by a learned potential and then loosely by DFT, which in a few left the potential's cell as it was.", "The states at the Fermi level are averaged over about 0.1 eV.", "A label such as As1 counts that element's sites, in the structure's order.", "The formation energy is relative to grey As and trigonal Te."], "structure": {"cell": {"a": 3.988, "c": 39.202}, "sites": [["As", "6c", 0, 0, 0.151], ["As", "6c", 0, 0, 0.2855], ["Te", "3a", 0, 0, 0], ["Te", "6c", 0, 0, 0.4223]], "relaxed_in": "r²SCAN+rVV10", "before_relaxation": {"source": "a calculated one from the Alexandria database", "space_group": "R-3m", "cell": {"a": 4.033, "c": 39.616}, "sites": [["As", "6c", 0, 0, 0.151], ["As", "6c", 0, 0, 0.2855], ["Te", "3a", 0, 0, 0], ["Te", "6c", 0, 0, 0.4221]]}}, "values": {"formation_energy_eV_per_atom": 0.045, "energy_above_hull_meV_per_atom": 51, "cohesive_energy_eV_per_atom": 2.78, "band_gap_eV": 0.0, "states_at_fermi_level_per_eV_per_atom": 0.05, "unenhanced_sommerfeld_coefficient_mJ_per_K2_per_mol_of_atoms": 0.12, "density_g_per_cm3": 6.3, "volume_Å3_per_atom": 25.71, "magnetic_order": "none", "formation_energy_with_spin_orbit_eV_per_atom": 0.048, "band_gap_with_spin_orbit_eV": 0.0, "states_at_fermi_level_with_spin_orbit_per_eV_per_atom": 0.04, "dimensions_of_bonding": 2, "is_polar": false, "nearest_neighbours_Å": {"As–As": 2.61, "As–Te": 2.81}, "neighbours": {"As1": "3 As at 2.61 Å", "As2": "6 Te (3 at 2.81 and 3 at 2.97 Å)", "Te1": "6 As at 2.97 Å", "Te2": "3 As at 2.81 Å"}, "lowest_mixture_of_other_formulas": [{"formula": "As2Te3", "space_group": "C2/m", "share_of_atoms": 0.714, "formation_energy_eV_per_atom": -0.007, "structure_is_from": "the Materials Project"}, {"formula": "As", "share_of_atoms": 0.286}], "energy_above_that_mixture_meV_per_atom": 51}, "notes_on_the_results": {"notes": ["DFT reaches this structure both by itself and after a learned potential has taken the relaxation's first steps. No distortion of lower symmetry was looked for, except any that an order of spins or orbitals brings, so the crystal may be unstable against one.", "Through its 6 As, Te1 shares edges with 12 Te, and corners with 6 Te (Te–As–Te 176°). Through its 3 As, Te2 shares edges with 3 Te, and corners with 9 Te (Te–As–Te 90 to 176°).", "The strongest bonds, judged by their lengths, form layers, and the shortest contact between those is As–Te at 3.35 Å.", "Another structure of this formula, one built by analogy with a form of Sb₄Te₃, in space group R-3m too but with its atoms arranged differently, lies 8 meV per atom below the crystal. That structure has a formation energy of 0.037 eV per atom and 26.1 Å³ per atom, and is listed with 14 atoms in its primitive cell. On its own mesh of k-points, that structure's gap is zero in r²SCAN+rVV10.", "No moments survive from a start with parallel spins.", "It has no gap, as the valence and conduction bands overlap, by at least 0.34 eV.", "With spin–orbit coupling it has no gap, as the valence and conduction bands overlap by at least 0.18 eV. Without it there is none, as they overlap by at least 0.34 eV. The two overlaps come from different k-points, so a change in them needn't all be the coupling's."]}, "run_times": {"relaxation_and_ground_state": ["The learned potential PET-MAD, first guess at the structure, which DFT may not use (7 atoms): 14 s on 4 vCPUs (Intel Xeon).", "r²SCAN+rVV10 single point, 4 runs (7 atoms): from 6 s (196 k-points, light settings) to 9 s (196 k-points, spin-polarised, light settings) on 4 vCPUs (AMD EPYC), summing to 31 s.", "r²SCAN+rVV10 relaxation, 3 runs (7 atoms): from 8 s (100 k-points, 3 steps) to 25 s (121 k-points, 8 steps) on 4 vCPUs, summing to 45 s.", "r²SCAN+rVV10 relaxation, 2 runs (7 atoms): 12 s (256 k-points, 9 steps) and 17 s (675 k-points, 8 steps) on 16 vCPUs.", "r²SCAN+rVV10 single point with band energies, 2 runs (7 atoms, 256 k-points): 6 s (bands at 140 k-points) and 17 s (bands at 496 k-points) on 16 vCPUs (AMD EPYC).", "r²SCAN+rVV10 single point with band energies, 2 runs (7 atoms, 256 k-points): 15 s (bands at 77 k-points) and 16 s (bands at 82 k-points) on 4 vCPUs (AMD EPYC).", "r²SCAN+rVV10 single point with density of states (7 atoms, 121 k-points, 968-point k-mesh for the density of states): 14 s on 16 vCPUs (Intel Xeon).", "r²SCAN+rVV10+SOC single point with density of states (7 atoms, 121 k-points, 968-point k-mesh for the density of states): 71 s on 16 vCPUs (Intel Xeon).", "r²SCAN+rVV10+SOC single point with band energies (7 atoms, 121 k-points, bands at 9 k-points): 7 s on 16 vCPUs (AMD EPYC).", "Together these used 46 vCPU-minutes."]}}